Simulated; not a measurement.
{"formula": "CoPd2Al8", "space_group": "C2/m", "property": "orbital make-up of the electronic states", "method": {"name": "r²SCAN, with Löwdin's projections of the states", "program": "our DFT code", "known_error": "In our tests on 61 crystals, our DFT code and VASP agreed within 0.05 eV on a centre and 1 point on a share nine times in ten, but another choice of orbitals often changes a share by 10 to 60% of itself, and typically moves a centre by 0.1 eV, or by 0.3 for an early metal's d and 0.7 for a metal's p."}, "notes": ["Our DFT code projects the states on free atoms' orbitals, made orthogonal by Löwdin's method, and our own script averages over energy, so counts and shares are approximate.", "A shell's centre is the mean energy of the middle 80% of its filled states, over all its element's atoms, and its marks are the means around their 10% and 90% points. Its count includes its share of the bonds, so a formally empty shell has one too.", "Energies are from the Fermi level, and states are counted down to −12 eV, or −17 for Al 3p. A shell may have gaps between its marks, so its centre is a mean and needn't be a level. Weight in a distant band can pull a mark far out, and the centre too.", "Densities of states are of both spins, and are converged to about 5%, except beside narrow peaks and in dips. Those at the Fermi level are averaged over about 0.1 eV, so beside a steep edge they take in its tail.", "The rest of the states lies in shells that aren't named, such as most elements' outer s, or in no orbital, as between the atoms. Most metals' empty p shells aren't projected on, so their neighbours' counts and shares take in part of that weight.", "The remaining notes are on the crystal's structure and ground state.", "r²SCAN puts the magnetic metals Cr, Fe and Co too low in energy beside many of their compounds, so one that has been made can seem unstable, most of all where that element is among its competing phases."], "structure": {"cell": {"a": 16.706, "b": 4.204, "c": 4.968, "beta": 106.61}, "sites": [["Co", "2a", 0, 0, 0], ["Pd", "4i", 0.3162, 0, 0.4053], ["Al", "4i", 0.0815, 0, 0.6822], ["Al", "4i", 0.1463, 0, 0.2491], ["Al", "4i", 0.2569, 0, 0.8454], ["Al", "4i", 0.467, 0, 0.7325]], "relaxed_in": "r²SCAN", "starting_structure": "a calculated one from the Alexandria database"}, "values": {"filled_shells": {"Co 3d": {"electrons_per_atom": 8.1, "centre_eV": -2.01, "lower_mark_eV": -3.5, "upper_mark_eV": -1.0}, "Pd 4d": {"electrons_per_atom": 9.3, "centre_eV": -4.6, "lower_mark_eV": -6.3, "upper_mark_eV": -2.8}, "Al 3p": {"electrons_per_atom": 2.2, "centre_eV": -4.28, "lower_mark_eV": -8.5, "upper_mark_eV": -1.0}}, "states_at_the_fermi_level_per_eV_per_atom": 0.26, "mean_states_per_eV_per_atom_in_ranges_from_the_fermi_level": {"−1.5 to 0 eV": 0.39, "−0.3 to 0 eV": 0.22, "0 to 0.3 eV": 0.27, "0 to 1.5 eV": 0.3}, "shares_at_the_fermi_level_percent": {"Al 3p": 55, "Co 3d": 15, "Pd 4d": 7, "the rest": 22}, "states_at_the_fermi_level_per_eV_per_atom_of_its_element": {"Co 3d": 0.43, "Pd 4d": 0.11, "Al 3p": 0.2}}, "ground_state": {"method": "r²SCAN", "program": "our DFT code", "energy_above_hull_meV_per_atom": 68, "magnetic_order": "none"}, "notes_on_the_results": {"notes": ["Within 1.5 eV of the Fermi level the density of states, per eV and atom and averaged over about 0.1 eV, is highest (0.70) at the lower end of that range. Within 1.5 eV of the Fermi level it is lowest (0.21) at +0.60 eV."]}, "run_times": {"this_property": ["Our DFT code, r²SCAN single point with density of states (11 atoms, 648 k-points, 3,584-point k-mesh for the density of states): 50 s on 16 vCPUs (AMD EPYC)."]}}